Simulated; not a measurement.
{"formula": "Cs2AgVS4", "space_group": "Fddd", "property": "electric field gradients and quadrupole couplings", "method": {"name": "r²SCAN+rVV10", "program": "dft", "known_error": "In our tests on 74 crystals, 83 quadrupole couplings of various elements lay typically 10% from the measured ones, and within 25% four times in five, though small ones can be far off."}, "notes": ["The gradients are for atoms at rest. Vzz is the tensor's principal value of largest size. A coupling is the size of eQVzz/h, for the isotope's tabulated quadrupole moment Q (Stone, IAEA, INDC(NDS)-0833, 2021).", "The remaining notes are on the crystal's structure and ground state.", "r²SCAN+rVV10 puts Cu's and Ag's filled d levels too high, so such a compound's gap is typically 0.6 to 1.1 eV too narrow, and can close."], "caution": "Some of these results are doubtful; see the notes after them.", "values": {"sites": {"Cs": {"Vzz_1e21_V_per_m2": 2.12, "asymmetry": 0.69, "isotope": "133Cs", "quadrupole_coupling_size_MHz": 0.176, "highest_NQR_line_MHz": 0.036}, "Ag": {"Vzz_1e21_V_per_m2": -5.56, "asymmetry": 0.21}, "V": {"Vzz_1e21_V_per_m2": 1.75, "asymmetry": 0.47, "Vzz_axis": "along a", "isotope": "51V", "quadrupole_coupling_size_MHz": 2.2, "highest_NQR_line_MHz": 0.46}, "S": {"Vzz_1e21_V_per_m2": -3.87, "asymmetry": 0.93, "isotope": "33S", "quadrupole_coupling_size_MHz": 6.49, "highest_NQR_line_MHz": 3.68}}}, "structure": {"origin_choice": 2, "cell": {"a": 5.812, "b": 13.916, "c": 23.981}, "sites": [["Cs", "16g", 0.125, 0.125, 0.4448], ["Ag", "8a", 0.125, 0.125, 0.125], ["V", "8b", 0.125, 0.125, 0.625], ["S", "32h", 0.0799, 0.2823, 0.9283]], "relaxed_in": "r²SCAN+rVV10", "starting_structure": "a measured one from the Crystallography Open Database"}, "ground_state": {"method": "r²SCAN+rVV10", "program": "dft", "energy_above_hull_meV_per_atom": 0, "magnetic_order": "none"}, "notes_on_the_results": {"notes": ["By Löwdin's projections, V's d orbitals hold 3.74 electrons, and dxy + dx²−y² − (dxz + dyz)/2 − dz² is +0.04, with z along the axis of Vzz. These counts move charge from anions to cations, so they compare only between sites with like neighbours, and to about 0.03 electron. A positive imbalance makes Vzz more positive, but uneven p orbitals, which aren't counted, often outweigh it.", "Where the asymmetry is near 1, Vzz's sign and axis say little."]}, "run_times": {"this_property": ["r²SCAN+rVV10 single point with electric field gradients (16 atoms, 80 k-points): 13 s on 16 vCPUs (AMD EPYC).", "r²SCAN+rVV10 single point (16 atoms, 80 k-points): 16 s on 16 vCPUs (AMD EPYC).", "Together these used 7.7 vCPU-minutes."]}}